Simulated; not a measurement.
{"formula": "MgMn4P2", "space_group": "Cmmm", "property": "electric field gradients and quadrupole couplings", "method": {"name": "r²SCAN", "program": "dft", "known_error": "In our tests on 74 crystals, none a known magnet or with a U, 83 quadrupole couplings lay typically 10% from the measured ones, but small ones can be far off, and in four salts with nearly degenerate d orbitals Fe's Mössbauer splittings were mostly 1.6 to 3 times too large."}, "notes": ["The gradients are for atoms at rest. Vzz is the tensor's principal value of largest size. A coupling is the size of eQVzz/h, for the isotope's tabulated quadrupole moment Q (Stone, IAEA, INDC(NDS)-0833, 2021). A site's number counts its element's sites in the structure's order.", "The gradients are those of the magnetic state, whose order, uneven filling of the orbitals or slight distortion can give a site a gradient or an asymmetry that the structure's symmetry forbids. Where it makes a site's atoms differ, the largest is given. An NQR line leaves out the hyperfine field of that order, which would split it.", "The remaining notes are on the crystal's structure and ground state.", "r²SCAN can give a metal moments that are too large, or that the real one lacks, and can choose the wrong order.", "r²SCAN's large moments on Mn made several metals' volumes over 5% too large in our tests."], "caution": "Some of these results are doubtful; see the notes after them.", "structure": {"cell": {"a": 4.024, "b": 12.859, "c": 4.029}, "sites": [["Mg", "2a", 0, 0, 0], ["Mn", "4i", 0, 0.3162, 0], ["Mn", "4j", 0, 0.1829, 0.5], ["P", "4j", 0, 0.4128, 0.5]], "relaxed_in": "r²SCAN", "starting_structure": "a guess, made by putting other elements into a known structure and scaling its cell"}, "values": {"sites": {"Mg": {"Vzz_1e21_V_per_m2": -1.59, "asymmetry": 0.03, "isotope": "25Mg", "quadrupole_coupling_size_MHz": 7.66, "highest_NQR_line_MHz": 2.3}, "Mn1": {"Vzz_1e21_V_per_m2": -3.49, "asymmetry": 0.33, "Vzz_axis": "along c", "isotope": "55Mn", "quadrupole_coupling_size_MHz": 27.9, "highest_NQR_line_MHz": 8.19}, "Mn2": {"Vzz_1e21_V_per_m2": -3.77, "asymmetry": 0.52, "Vzz_axis": "along a", "isotope": "55Mn", "quadrupole_coupling_size_MHz": 30.1, "highest_NQR_line_MHz": 8.61}, "P": {"Vzz_1e21_V_per_m2": 5.31, "asymmetry": 0.01}}}, "ground_state": {"method": "r²SCAN", "program": "dft", "energy_above_hull_meV_per_atom": 175, "magnetic_order": "antiferromagnetic"}, "notes_on_the_results": {"notes": ["By Löwdin's projections, Mn1's d orbitals hold 5.72 electrons, and dxy + dx²−y² − (dxz + dyz)/2 − dz² is −0.12, with z along the axis of Vzz; Mn2's d orbitals hold 5.78 electrons, and dxy + dx²−y² − (dxz + dyz)/2 − dz² is −0.09, with z along the axis of Vzz. These counts move charge from anions to cations, so they compare only between sites with like neighbours, and to about 0.03 electron. A positive imbalance makes Vzz more positive, but uneven p orbitals, which aren't counted, often outweigh it.", "At Mg and P, a coarser mesh of k-points may change the gradient by up to a quarter, or by 0.04 × 10²¹ V/m² where it is small."]}, "run_times": {"this_property": ["r²SCAN single point with electric field gradients, 2 runs (7 atoms, spin-polarised): 67 s (1,920 k-points) and 1.9 min (3,822 k-points) on 16 vCPUs (AMD EPYC).", "r²SCAN single point (7 atoms, 864 k-points, spin-polarised): 47 s on 16 vCPUs (AMD EPYC).", "Together these used 61 vCPU-minutes."]}}